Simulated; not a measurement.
{"material": "amorphous C₇₆H₂₄ at 2.646 g/cm³", "nominal_atomic_percent": {"C": 76.0, "H": 24.0}, "how_its_cells_were_made": "Learned potentials (NEPs) cooled 6 melts of about 118 atoms (starting temperature 4000 K) at 8.8 to 560 K/ps, at the stated density. Of several coolings of each, the amorphous one of lowest energy was annealed by the learned potential PET-MAD. The amorphous ones were 6 from NEP89. VASP, in r²SCAN+rVV10 without spin, then relaxed each glass's atoms at 0 K. Springs hindered gas molecules from forming while it was hot. The density is an input. So fast a quench leaves far more dangling bonds than a real film has, and the composition may really crystallise or unmix.", "cell": "Number 6 of 6. One cell's values scatter about the glass's.", "atoms_in_the_cell": {"C": 90, "H": 28}, "structure": {"method": "A learned potential's quench, last relaxed in r²SCAN+rVV10 by our DFT code.", "cubic_cell_side_angstrom": 8.863, "positions_angstrom": {"C": [[5.75, 5.25, 5.16], [5.56, 7.42, 7.56], [5.47, 5.1, 2.9], [5.43, 8.43, 5.12], [1.43, 3.68, 4.16], [6.74, 4.17, 0.25], [4.93, 0.93, 5.06], [0.93, 0.35, 7.47], [2.47, 0.74, 5.8], [8.61, 7.77, 3.58], [6.25, 8.24, 6.46], [0.37, 6.04, 6.08], [1.87, 5.06, 4.56], [1.68, 7.57, 4.68], [2.29, 0.99, 7.31], [5.46, 4.88, 8.73], [6.65, 6.7, 1.56], [0.01, 6.32, 3.62], [3.12, 6.48, 0.39], [1.68, 8.07, 2.13], [7.86, 5.82, 6.13], [4.16, 5.38, 2.4], [7.84, 7.02, 0.92], [3.17, 7.83, 2.44], [3.2, 7.19, 8.13], [5.38, 7.42, 1.34], [4.45, 1.62, 8.08], [0.29, 3.46, 0.62], [5.39, 8.06, 0.01], [4.23, 8.14, 7.99], [4.43, 2.43, 1.44], [0.75, 1.93, 2.75], [5.81, 1.58, 7.67], [0.23, 4.35, 8.43], [0.53, 8.58, 8.64], [4.99, 5.33, 6.41], [1.28, 6.14, 7.1], [8.11, 3.15, 4.92], [2.28, 1.88, 2.86], [5.43, 4.4, 4.16], [8.25, 2.29, 0.7], [6.03, 8.14, 3.68], [8.17, 7.89, 8.76], [7.58, 0.64, 2.37], [0.77, 2.86, 5.28], [0.15, 0.54, 6.17], [3.6, 6.0, 6.04], [1.11, 8.39, 3.51], [3.97, 6.72, 1.62], [6.57, 0.71, 6.98], [1.1, 0.23, 1.07], [2.55, 6.93, 6.83], [3.98, 0.18, 2.35], [8.79, 1.25, 1.73], [2.3, 8.06, 5.75], [6.64, 5.72, 2.58], [3.11, 4.48, 2.54], [5.04, 3.04, 4.31], [3.52, 1.42, 2.13], [1.26, 1.01, 3.78], [2.71, 3.15, 3.56], [5.87, 2.0, 4.71], [2.86, 4.85, 5.59], [5.79, 5.88, 7.55], [0.97, 6.23, 4.76], [7.71, 1.33, 6.32], [5.87, 2.07, 1.39], [8.0, 3.85, 3.58], [3.63, 0.6, 7.84], [3.66, 1.34, 5.15], [0.48, 3.41, 3.03], [7.49, 8.47, 3.35], [4.32, 4.04, 8.22], [7.7, 4.36, 7.95], [6.3, 0.89, 1.98], [2.11, 5.49, 0.48], [6.83, 2.83, 0.85], [4.6, 3.92, 6.76], [2.03, 4.7, 1.62], [1.14, 1.33, 5.24], [7.23, 2.0, 5.08], [0.92, 3.9, 1.74], [7.03, 5.94, 4.92], [7.22, 5.58, 7.3], [3.64, 2.75, 4.7], [1.16, 5.38, 8.31], [5.38, 8.7, 2.38], [3.48, 3.7, 5.82], [7.7, 5.41, 3.63], [3.94, 2.74, 0.01]], "H": [[4.4, 3.36, 1.98], [3.44, 4.66, 8.24], [2.85, 2.71, 0.05], [8.74, 8.45, 5.73], [5.43, 3.27, 6.54], [0.99, 3.28, 6.27], [7.2, 7.78, 6.25], [8.68, 6.49, 1.34], [1.31, 7.11, 1.81], [6.97, 6.98, 4.76], [7.2, 3.39, 3.01], [6.3, 2.52, 7.78], [5.13, 5.37, 0.74], [1.87, 0.94, 0.8], [5.91, 0.12, 0.09], [2.45, 5.46, 3.74], [4.57, 7.78, 5.19], [7.2, 4.78, 1.02], [8.02, 2.17, 6.94], [2.2, 2.08, 7.44], [5.82, 7.1, 3.6], [0.62, 6.08, 2.75], [7.79, 3.87, 5.68], [7.53, 3.54, 7.24], [3.8, 6.53, 5.11], [7.44, 8.19, 8.06], [3.19, 7.45, 3.46], [8.25, 1.78, 8.6]]}}, "density": {"method": "It's an input.", "g_per_cm3": 2.65}, "pressure": {"method": "The static pressure at that density, in r²SCAN+rVV10 by our DFT code.", "known_error": "It was within 1.5 GPa of VASP's in 19 films. It depends on the quench, and isn't a prediction of a deposited film's stress.", "caution": "Some of these results are doubtful; see the notes after them.", "gpa": 19.1, "notes_on_the_results": {"caution": ["At this density the quenched network is strongly compressed, so the values below aren't those of a film that is free of stress."]}}, "thermal_conductivity": {"method": "Calculated by the harmonic theory of Allen and Feldman, in r²SCAN+rVV10 without spin, by our plane-wave PAW DFT code. That relaxed the cell's atoms again at its volume, to 0.003 eV/Å, and found its force constants by perturbation theory, at 500 eV and the k-point (¼, ¼, ¼). They were interpolated to 4×4×4 wavevectors. The long-ranged forces of the Born charges are left out in this cell, where the filled and empty levels at that k-point, which may be a defect's, lie within 0.5 eV, and the levels there are smeared by 0.05 eV. A mode's diffusivity sums its couplings to the others by the heat flux, and we gave that sum's delta function a Gaussian's standard deviation of 2.9 meV, which is four spacings of the lower half of the modes. The modes have Bose–Einstein statistics, and the structure is frozen at every temperature. Anharmonicity, the long free paths of sound waves, any electrons' heat and a film's interfaces are left out.", "known_error": "It failed its check, and can read far too low. For 17 films of silicon nitride, silicon and carbon at room temperature, it gave a median 0.7 of the measured value, and 0.4 to 1.0 for eight in ten. It told them apart no better than one constant does. Hydrogenated silicon came out at a third of the measured value, and a bulk diamond-like carbon at under a tenth. Three carbon films read 0.8 to 1.5 at room temperature, and 0.4 to 0.9 at 100 K.", "cautions": ["Some of these results are doubtful; see the notes after them."], "at_300_k_w_per_m_k": 1.85, "along_x_y_and_z_at_300_k_w_per_m_k": [2.08, 1.75, 1.71], "by_temperature_w_per_m_k": {"100 K": 0.446, "150 K": 0.837, "200 K": 1.22, "250 K": 1.56, "300 K": 1.85, "400 K": 2.29, "500 K": 2.59, "600 K": 2.79}, "notes_on_the_results": {"cautions": ["In this cell, halving or doubling the Gaussian changes the value at 300 K by 11%.", "In this cell, halving or doubling the Gaussian changes the value at 100 K by 34%."]}}, "run_times": ["r²SCAN+rVV10 relaxation, perturbation theory and Allen–Feldman sums in our DFT code (118 atoms): 258 s on 16 vCPUs (AMD EPYC)."]}